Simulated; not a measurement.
{"formula": "Ag3Se2", "space_group": "P-42_1m", "property": "magnetic moments under pressure", "method": {"name": "r²SCAN, from cells of slightly less and more volume with the shape and atoms relaxed, at 0 K", "program": "dft", "known_error": "In our tests of r²SCAN on three strongly magnetic metals, the net moment's fall with pressure was within 12% of the measured one in two of them, but three times too small in YFe₂, and in 29 crystals whose d ln m/d ln V was 1 or more, another meta-GGA found no magnetic order in half, and typically differed by a factor of two in the rest."}, "caution": "Some of these results are doubtful; see the notes after them.", "values": {"log_moment_slope_with_log_volume": null, "hydrostatic_bulk_modulus_GPa": 58.8}, "structure": {"cell": {"a": 6.972, "c": 4.74}, "sites": [["Ag", "2a", 0, 0, 0], ["Ag", "4e", 0.1492, 0.6492, 0.255], ["Se", "4e", 0.2703, 0.7703, 0.7452]], "relaxed_in": "r²SCAN", "starting_structure": "a guess, made by putting other elements into another crystal's structure, and relaxing or resizing it with learned potentials"}, "ground_state": {"method": "r²SCAN", "program": "dft", "energy_above_hull_meV_per_atom": 50, "magnetic_order": "ferromagnetic", "kind_of_order_is_decided_in_this_method": false}, "notes_on_the_results": {"notes": ["With 2% less and more volume (steps of 0.02 in ln V), and the shape and atoms relaxed, in the same magnetic order, the pressure changes by +1.23 and −1.12 GPa, which is a bulk modulus of 58.8 GPa. Each 1% of volume changes a by 0.46% and c by 0.08%.", "The integral of the spin density's size, which is 0.11 μB per atom, changes by −2.65% when squeezed and by −0.81% when stretched. Those make no single slope, as where the spin state changes. The squeezed side alone gives a d ln m/d ln V of 1.33 and the stretched side −0.41, and neither counts as a result.", "The remaining notes are on the crystal's structure and ground state.", "The magnetic order is undecided, since the lowest states are too close to rank with confidence. DFT often gives a metal weak moments that the real one lacks, so this one's may not be real."]}, "run_times": {"this_property": ["r²SCAN relaxation in a fixed cell, 5 runs (10 atoms, 350 k-points, spin-polarised): from 28 s (1 step) to 81 s (4 steps) on 16 vCPUs (Intel Xeon), summing to 4.1 min."]}}